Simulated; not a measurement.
{"formula": "Zn2PuBr8", "space_group": "C2/m", "property": "effective masses", "method": {"name": "r²SCAN+rVV10 without spin–orbit coupling or phonons, as the bare bands' conductivity masses, averaged over each edge's carriers at 300 K", "program": "The DFT code and BoltzTraP2 26.3.1", "known_error": "We have no test on magnets or on bands as narrow as its electrons', whose masses depend strongly on the functional, and whose real carriers often hop as small polarons."}, "notes": ["A carrier's mass is the harmonic mean over directions.", "The distance to the next band is the least at one k-point, among the states within 0.1 eV of the edge.", "The moments are held in their order, which a real crystal may have lost at 300 K. Another order, even of nearly the same energy, can halve or double a heavy mass.", "Values are capped at 50 mₑ. A heavier mass is only rough, and the interpolation's noise can make it far too light.", "In reality an actinide's 5f bands are much changed by spin–orbit coupling and by correlation, which are left out, so the figures for any edge that is made of them are only a rough guide.", "The remaining notes are on the crystal's structure and ground state.", "A partly filled 5f shell has several states in r²SCAN, and a calculation can end in one that is up to 0.1 eV per atom above the lowest, with another gap and another ranking of the magnetic orders.", "r²SCAN puts the filled 5f levels of plutonium too high and the empty ones too low, so the real gap may be much wider than r²SCAN's, as it was by 1.5 to 2 eV in our tests of three dioxides.", "The ground state's two gaps alone don't show whether spin–orbit coupling has inverted the bands.", "r²SCAN+rVV10 can choose the wrong magnetic order, or give one to a crystal that really has none."], "caution": "Some of these results are doubtful; see the notes after them.", "values": {"electron_mass_mₑ": 15, "electron_masses_by_direction_mₑ": {"along c": 5.1, "along b": "over 50", "normal to the bc plane": "over 50"}, "electron_density_of_states_mass_mₑ": 9.6, "effective_density_of_conduction_states_at_300_K_per_cm3": 7.5e+20, "distance_to_the_next_conduction_band_of_its_spin_eV": 0.27, "hole_mass_mₑ": 2.0, "hole_masses_by_direction_mₑ": {"along b": 0.85, "at 14° from the normal to the bc plane": 3.3, "at 14° from c": 19}, "hole_density_of_states_mass_mₑ": 2.9, "effective_density_of_valence_states_at_300_K_per_cm3": 1.2e+20, "distance_to_the_next_valence_band_of_its_spin_eV": 0.0}, "structure": {"cell": {"a": 13.542, "b": 7.832, "c": 6.501, "beta": 92.99}, "sites": [["Zn", "4i", 0.1854, 0, 0.6253], ["Pu", "2a", 0, 0, 0], ["Br", "4i", 0.1739, 0, 0.2466], ["Br", "4i", 0.3487, 0, 0.7353], ["Br", "8j", 0.0828, 0.2377, 0.7427]], "relaxed_in": "r²SCAN+rVV10", "starting_structure": "a calculated one from the Alexandria database"}, "ground_state": {"method": "r²SCAN+rVV10", "program": "dft", "energy_above_hull_meV_per_atom": 77, "magnetic_order": "antiferromagnetic", "kind_of_order_is_decided_in_this_method": false}, "notes_on_the_results": {"notes": ["Electrons: 5.06 mₑ along c, 260 along b and 5600 normal to the bc plane, with a harmonic mean of 14.9. Their density-of-states mass, with all bands and valleys, is 9.61 mₑ. At the edge's own wavevector, the next band of its spin lies 0.37 eV higher. Among the states within 0.1 eV of the edge, that vertical distance falls to about 0.27 eV.", "The gap of these bands, 0.25 eV, is well under HSE06's, 1.08, so their edges may be other states than the real ones, or have other shapes.", "The magnetic cell is twice as large as the crystal's primitive cell. That folds the bands, so the next band can be the same one, brought from another wavevector.", "The remaining notes are on the crystal's structure and ground state.", "The ground state's moments on plutonium are the spins alone, without the orbital moments that spin–orbit coupling brings. The real moments on plutonium, and their order, may be quite different, or they may vanish.", "The magnetic order is undecided, since the lowest states are too close to rank with confidence."]}, "run_times": {"this_property": ["r²SCAN+rVV10 single point with band energies, 5 runs (22 atoms, 64 k-points, spin-polarised): from 92 s (bands at 28 k-points) to 5.2 min (bands at 252 k-points) on 16 vCPUs, summing to 18 min.", "BoltzTraP2, band interpolation and Boltzmann transport (22 atoms, 22 bands, 440 irreducible k-points): 8 s on 4 vCPUs (Intel Xeon).", "Together these used 4.7 vCPU-hours."]}}